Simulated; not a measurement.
{"formula": "MgSeO3·2H2O", "space_group": "P2_1/c", "property": "phonon spectrum", "method": {"name": "harmonic phonons by finite displacements in r²SCAN", "program": "The DFT code for the forces and phonopy 4.13 for the interpolation, with our own scripts for the force constants and sums", "known_error": "In our tests of r²SCAN on insulators without moments, the highest optical frequency at Γ, without any longitudinal shift, was typically 1.3% from the measured one (91 crystals) and the entropy at 298 K 1.2% (62), with nine in ten within about 6 and 4%, but one soft polar mode was 30% too low."}, "notes": ["The force constants are from frozen waves at 8 distinct wavevectors, on a superlattice that is at least 12 Å across.", "The LO–TO splitting is from Born charges and ε∞ found by perturbation theory with r²SCAN.", "The optical frequencies at Γ are without the shift of the longitudinal modes.", "The sums over the modes are given whether or not the crystal survives to each temperature, and leave out anharmonicity and thermal expansion.", "An instability between the calculated wavevectors could be missed, as could a weak one to a uniform strain.", "The Debye temperature is that of a Debye spectrum with the same mean frequency, and can lie far from the usual one, which rests on the sound waves.", "The dispersion's lines are in the reciprocal axes of the conventional cell, and run from Γ up to the wave that doubles the primitive cell. A point with * is interpolated, which is least sure for the lowest branches, and can make a real mode imaginary. At ζ = 0 the longitudinal modes have their shift for that direction. Only the lowest and the highest modes are listed, and … stands for the rest.", "Wavevectors q are in the reciprocal axes of the conventional cell.", "The remaining notes are on the crystal's structure and ground state.", "The gap in r²SCAN is typically 20 to 30% too narrow, by our tests."], "values": {"has_imaginary_modes": false, "highest_frequency_cm-1": 3620, "optical_frequencies_at_gamma_cm-1": [82, 85, 99, 105, 112, 115, 122, 127, 132, 139, 142, 143, 146, 158, 158, 161, 164, 173, 175, 175, 191, 194, 194, 199, 201, 205, 208, 214, 223, 226, 233, 235, 236, 239, 244, 244, 254, 258, 264, 264, 266, 278, 288, 288, 308, 312, 315, 337, 339, 350, 351, 352, 357, 368, 376, 379, 379, 426, 430, 435, 439, 448, 457, 483, 483, 490, 496, 497, 508, 545, 551, 571, 584, 653, 657, 659, 664, 695, 702, 704, 712, 715, 725, 726, 732, 737, 744, 746, 759, 767, 778, 787, 813, 823, 826, 828, 829, 858, 885, 901, 915, 941, 944, 948, 953, 1624, 1628, 1636, 1649, 1653, 1658, 1659, 1659, 3197, 3202, 3213, 3217, 3383, 3384, 3389, 3389, 3415, 3419, 3421, 3424, 3597, 3600, 3607, 3608], "highest_longitudinal_frequency_at_gamma_cm-1": 3620, "frequencies_at_zone_boundary_cm-1": {"q = (0, 1/2, 0)": [50, 50, 64, 64, 86, 86, 105, 105, 116, 116, 122, 122, 135, 135, 149, 149, 156, 156, 164, 164, 180, 180, 187, 187, 192, 192, 199, 199, 204, 204, 218, 218, 226, 226, 233, 233, 252, 252, 254, 254, 258, 258, 262, 262, 284, 284, 304, 304, 326, 326, 328, 328, 352, 352, 360, 360, 365, 365, 382, 382, 421, 421, 438, 438, 462, 462, 477, 477, 488, 488, 525, 525, 556, 556, 578, 578, 655, 655, 664, 664, 703, 703, 716, 716, 725, 725, 734, 734, 741, 741, 758, 758, 780, 780, 804, 804, 827, 827, 828, 828, 873, 873, 908, 908, 943, 943, 951, 951, 1627, 1627, 1644, 1644, 1657, 1657, 1659, 1659, 3198, 3198, 3228, 3228, 3386, 3386, 3389, 3389, 3415, 3415, 3435, 3435, 3603, 3603, 3609, 3609], "q = (0, 0, 1/2)": [56, 56, 71, 71, 93, 93, 99, 99, 115, 115, 125, 125, 141, 141, 148, 148, 157, 157, 161, 161, 172, 172, 180, 180, 195, 195, 201, 201, 208, 208, 220, 220, 231, 231, 242, 242, 244, 244, 251, 251, 260, 260, 270, 270, 286, 286, 308, 308, 317, 317, 323, 323, 351, 351, 354, 354, 372, 372, 384, 384, 428, 428, 434, 434, 456, 456, 484, 484, 493, 493, 511, 511, 558, 558, 578, 578, 653, 653, 663, 663, 699, 699, 707, 707, 729, 729, 736, 736, 736, 736, 759, 759, 772, 772, 802, 802, 824, 824, 829, 829, 895, 895, 902, 902, 944, 944, 953, 953, 1628, 1628, 1642, 1642, 1655, 1655, 1660, 1660, 3204, 3204, 3220, 3220, 3384, 3384, 3390, 3390, 3419, 3419, 3422, 3422, 3599, 3599, 3608, 3608], "q = (0, 1/2, 1/2)": [57, 57, 65, 65, 90, 90, 98, 98, 121, 121, 126, 126, 139, 139, 146, 146, 155, 155, 163, 163, 172, 172, 182, 182, 188, 188, 205, 205, 212, 212, 220, 220, 231, 231, 235, 235, 245, 245, 256, 256, 266, 266, 267, 267, 295, 295, 296, 296, 320, 320, 321, 321, 349, 349, 356, 356, 377, 377, 377, 377, 419, 419, 436, 436, 470, 470, 472, 472, 488, 488, 532, 532, 545, 545, 578, 578, 652, 652, 664, 664, 703, 703, 708, 708, 726, 726, 735, 735, 748, 748, 751, 751, 777, 777, 796, 796, 824, 824, 830, 830, 892, 892, 900, 900, 945, 945, 952, 952, 1630, 1630, 1642, 1642, 1655, 1655, 1659, 1659, 3202, 3202, 3222, 3222, 3386, 3386, 3388, 3388, 3420, 3420, 3425, 3425, 3603, 3603, 3605, 3605], "q = (1/2, 0, 1/2)": [68, 68, 81, 81, 104, 104, 114, 114, 123, 123, 130, 130, 137, 137, 149, 149, 164, 164, 166, 166, 177, 177, 181, 181, 191, 191, 203, 203, 211, 211, 218, 218, 220, 220, 235, 235, 243, 243, 247, 247, 262, 262, 278, 278, 287, 287, 295, 295, 310, 310, 320, 320, 333, 333, 346, 346, 378, 378, 380, 380, 443, 443, 445, 445, 468, 468, 476, 476, 495, 495, 503, 503, 548, 548, 583, 583, 663, 663, 666, 666, 692, 692, 705, 705, 716, 716, 735, 735, 743, 743, 770, 770, 783, 783, 817, 817, 822, 822, 831, 831, 877, 877, 912, 912, 945, 945, 953, 953, 1632, 1632, 1637, 1637, 1651, 1651, 1660, 1660, 3203, 3203, 3208, 3208, 3386, 3386, 3399, 3399, 3421, 3421, 3432, 3432, 3599, 3599, 3609, 3609], "q = (1/2, 0, 0)": [69, 74, 83, 88, 95, 103, 109, 110, 121, 132, 134, 138, 138, 144, 144, 147, 156, 161, 171, 175, 178, 178, 179, 184, 184, 193, 199, 200, 206, 207, 214, 217, 222, 227, 235, 238, 238, 242, 250, 258, 264, 277, 277, 286, 288, 291, 298, 299, 310, 311, 316, 319, 322, 326, 337, 349, 368, 380, 384, 384, 436, 443, 444, 447, 464, 469, 470, 481, 490, 500, 501, 515, 547, 555, 578, 587, 659, 666, 667, 667, 687, 698, 705, 707, 715, 716, 719, 739, 743, 754, 759, 760, 795, 800, 805, 811, 813, 815, 823, 829, 885, 895, 900, 920, 943, 951, 952, 956, 1624, 1634, 1637, 1637, 1650, 1652, 1657, 1664, 3199, 3204, 3210, 3210, 3385, 3389, 3395, 3398, 3413, 3427, 3428, 3430, 3598, 3602, 3605, 3608], "q = (1/2, 1/2, 1/2)": [71, 71, 90, 90, 99, 99, 101, 101, 122, 122, 123, 123, 144, 144, 149, 149, 163, 163, 171, 171, 175, 175, 183, 183, 197, 197, 201, 201, 210, 210, 222, 222, 228, 228, 230, 230, 239, 239, 244, 244, 265, 265, 267, 267, 287, 287, 300, 300, 314, 314, 321, 321, 334, 334, 344, 344, 371, 371, 381, 381, 442, 442, 449, 449, 459, 459, 473, 473, 501, 501, 514, 514, 547, 547, 582, 582, 663, 663, 664, 664, 696, 696, 705, 705, 723, 723, 726, 726, 742, 742, 771, 771, 782, 782, 819, 819, 819, 819, 830, 830, 879, 879, 910, 910, 947, 947, 951, 951, 1634, 1634, 1635, 1635, 1652, 1652, 1659, 1659, 3202, 3202, 3210, 3210, 3391, 3391, 3392, 3392, 3419, 3419, 3437, 3437, 3602, 3602, 3605, 3605], "q = (1/2, 1/2, 0)": [79, 79, 86, 86, 93, 93, 112, 112, 123, 123, 132, 132, 141, 141, 144, 144, 157, 157, 167, 167, 179, 179, 181, 181, 191, 191, 200, 200, 213, 213, 219, 219, 219, 219, 235, 235, 244, 244, 257, 257, 276, 276, 279, 279, 290, 290, 296, 296, 310, 310, 314, 314, 320, 320, 343, 343, 375, 375, 386, 386, 440, 440, 445, 445, 462, 462, 472, 472, 495, 495, 522, 522, 546, 546, 582, 582, 663, 663, 666, 666, 691, 691, 706, 706, 723, 723, 727, 727, 744, 744, 761, 761, 795, 795, 807, 807, 817, 817, 826, 826, 893, 893, 906, 906, 948, 948, 953, 953, 1629, 1629, 1638, 1638, 1652, 1652, 1661, 1661, 3200, 3200, 3213, 3213, 3389, 3389, 3392, 3392, 3419, 3419, 3433, 3433, 3602, 3602, 3604, 3604]}, "dispersion_cm-1": {"(ζ, 0, 0)": {"ζ = 0": [0, 0, 0, 82, 85, 99, 105, 112, 115, 122, 127, 132, 140, 142, 143, 146, 157, "…", 3424, 3597, 3600, 3607, 3619], "ζ = 1/4*": [44, 46, 90, 96, 96, 104, 104, 111, 116, 127, 130, 130, 134, 136, 144, 145, "…", 3427, 3598, 3601, 3606, 3614], "ζ = 1/2": [69, 74, 83, 88, 95, 103, 109, 110, 121, 132, 134, 138, 138, 144, 144, 147, "…", 3430, 3598, 3602, 3605, 3608]}, "(0, ζ, 0)": {"ζ = 0": [0, 0, 0, 82, 89, 99, 105, 112, 115, 122, 127, 132, 139, 143, 146, 147, 158, 158, "…", 3444, 3600, 3607, 3608, 3609], "ζ = 1/4*": [26, 34, 48, 71, 85, 102, 103, 107, 117, 122, 124, 127, 134, 136, 147, "…", 3442, 3601, 3606, 3609, 3609], "ζ = 1/2": [50, 50, 64, 64, 86, 86, 105, 105, 116, 116, 122, 122, 135, 135, 149, 149, 156, 156, 164, 164, 180, 180, 187, 187, 192, 192, 199, 199, 204, 204, "…", 3389, 3389, 3415, 3415, 3435, 3435, 3603, 3603, 3609, 3609]}, "(0, 0, ζ)": {"ζ = 0": [0, 0, 0, 82, 85, 99, 105, 112, 115, 122, 127, 132, 140, 142, 143, 146, 157, "…", 3424, 3597, 3600, 3607, 3610], "ζ = 1/4*": [30, 38, 50, 77, 87, 99, 104, 109, 112, 120, 124, 134, 137, 139, 146, "…", 3424, 3598, 3599, 3607, 3609], "ζ = 1/2": [56, 56, 71, 71, 93, 93, 99, 99, 115, 115, 125, 125, 141, 141, 148, 148, 157, 157, 161, 161, 172, 172, 180, 180, 195, 195, 201, 201, 208, 208, "…", 3390, 3390, 3419, 3419, 3422, 3422, 3599, 3599, 3608, 3608]}}, "density_of_states": {"bin_width_cm-1": 200, "percent_of_modes": [20, 25, 12, 14, 10, 0, 0, 0, 6, 0, 0, 0, 0, 0, 0, 1, 5, 4, 3]}, "mean_frequency_cm-1": 863, "mean_frequency_by_element_cm-1": {"Mg": 316, "H": 1697, "Se": 260, "O": 425}, "debye_temperature_of_the_mean_frequency_K": 1655, "widest_gap_cm-1": 1533, "branch_groups": [{"branches": 60, "range_cm-1": [0, 387], "kinetic_energy_percent": {"O": 65, "Se": 16, "Mg": 15}}, {"branches": 16, "range_cm-1": [419, 587], "kinetic_energy_percent": {"O": 53, "H": 26, "Mg": 16}}, {"branches": 4, "range_cm-1": [652, 674], "kinetic_energy_percent": {"H": 90}}, {"branches": 20, "range_cm-1": [687, 836], "kinetic_energy_percent": {"O": 50, "H": 41}}, {"branches": 4, "range_cm-1": [858, 920], "kinetic_energy_percent": {"H": 83, "O": 15}}, {"branches": 4, "range_cm-1": [941, 956], "kinetic_energy_percent": {"H": 93}}, {"branches": 8, "range_cm-1": [1624, 1664], "kinetic_energy_percent": {"H": 94}}, {"branches": 4, "range_cm-1": [3197, 3237], "kinetic_energy_percent": {"H": 94}}, {"branches": 8, "range_cm-1": [3383, 3444], "kinetic_energy_percent": {"H": 94}}, {"branches": 4, "range_cm-1": [3597, 3620], "kinetic_energy_percent": {"H": 94}}], "zero_point_energy_meV_per_atom": 160.5, "vibrational_free_energy_meV_per_atom": {"50 K": 160, "100 K": 159, "200 K": 153, "298 K": 141, "600 K": 77, "1000 K": -53}, "vibrational_entropy_J_per_K_mol_atoms": {"50 K": 0.8, "100 K": 3.4, "200 K": 9.2, "298 K": 14.2, "600 K": 25.9, "1000 K": 36.1}, "isochoric_heat_capacity_J_per_K_mol_atoms": {"50 K": 2.0, "100 K": 5.8, "200 K": 11.0, "298 K": 14.3, "600 K": 18.8, "1000 K": 21.1}, "isochoric_specific_heat_at_298_K_J_per_g_K": 0.837, "mean_on_site_force_constant_N_per_m": {"Mg": 168, "H": 258, "Se": 583, "O": 368}, "rms_displacement_along_one_axis_at_298_K_Å": {"Mg": 0.091, "H": 0.168, "Se": 0.086, "O": 0.111}, "rms_displacement_along_one_axis_at_0_K_Å": {"Mg": 0.053, "H": 0.137, "Se": 0.039, "O": 0.065}, "rms_displacement_by_axis_at_298_K_Å": {"Mg": {"a": 0.085, "b": 0.088, "c": 0.097}, "H": {"a": 0.164, "b": 0.164, "c": 0.168}, "Se": {"a": 0.082, "b": 0.088, "c": 0.084}, "O": {"a": 0.105, "b": 0.11, "c": 0.113}}}, "structure": {"cell": {"a": 6.476, "b": 8.741, "c": 9.217, "beta": 125.24}, "sites": [["Mg", "4e", 0.1669, 0.1384, 0.0166], ["H", "4e", 0.0764, 0.1291, 0.6416], ["H", "4e", 0.298, 0.0688, 0.6294], ["H", "4e", 0.3137, -0.017, 0.2998], ["H", "4e", 0.435, 0.147, 0.3742], ["Se", "4e", 0.2336, 0.6538, 0.337], ["O", "4e", 0.0908, 0.6715, 0.7632], ["O", "4e", 0.136, 0.5942, 0.4652], ["O", "4e", 0.1607, 0.1422, 0.5818], ["O", "4e", 0.4116, 0.0645, 0.292], ["O", "4e", 0.4622, 0.2014, 0.0044]], "relaxed_in": "r²SCAN", "starting_structure": "a measured one from the Crystallography Open Database"}, "ground_state": {"method": "r²SCAN", "program": "dft", "energy_above_hull_meV_per_atom": 0, "magnetic_order": "none"}, "notes_on_the_results": {"notes": ["The zone's boundary is listed only where a wave doubles the cell. The softest mode there has 45% of its kinetic energy on Se, 41% on O and 12% on Mg."]}, "run_times": {"this_property": ["r²SCAN single point, 300 runs: from 9 s (44 atoms, 32 k-points) to 76 s (88 atoms, 16 k-points) on 16 vCPUs, summing to 2.3 h.", "r²SCAN DFPT permittivity and Born charges with their ground state (44 atoms, 24 k-points, further k-points of its own for the field's response): 41 s on 16 vCPUs (Intel Xeon).", "phonopy, phonon spectrum and thermal properties from given force constants (44 atoms): 21 s on 4 vCPUs (AMD EPYC).", "phonopy, phonon density of states from given force constants (44 atoms): 7 s on 4 vCPUs (AMD EPYC).", "phonopy, phonon dispersion from given force constants (44 atoms): 3 s on 4 vCPUs (AMD EPYC).", "Together these used 38 vCPU-hours."]}}